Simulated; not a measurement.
{"formula": "Ca2SnO4", "space_group": "Cmce", "property": "refractive index and optical absorption", "method": {"name": "r²SCAN by independent particles, moved to HSE06's gap, without excitons, local fields, phonons or spin–orbit coupling", "program": "dft", "known_error": "In our tests on 54 crystals with direct gaps over 1.2 eV, it missed the refractive index measured below the gap by 3% on average, while Abbe numbers were about a quarter too high, and absorption near the edge was often only half the measured."}, "notes": ["The remaining notes are on the crystal's structure and ground state.", "The gap in r²SCAN is typically 20 to 30% too narrow, by our tests."], "values": {"refractive_index_at_long_wavelengths": 1.85, "electronic_permittivity": 3.42, "refractive_index_at_589_nm": 1.88, "refractive_index_at_589_nm_by_polarisation": {"along a": 1.85, "along b": 1.9, "along c": 1.89}, "birefringence_at_long_wavelengths": 0.048, "birefringence_at_589_nm": 0.049, "abbe_number": 40, "onset_of_direct_absorption_at_1_per_μm_eV": 4.86, "onset_above_band_gap_eV": 0.09, "onset_of_direct_absorption_at_10_per_μm_eV": 5.71, "direct_absorption_at_589_nm_per_μm": 0, "efficiency_of_an_ideal_solar_cell_0.5_μm_thick_by_direct_absorption_percent": 0.0}, "structure": {"cell": {"a": 5.608, "b": 11.781, "c": 5.741}, "sites": [["Ca", "8f", 0, 0.1518, 0.4886], ["Sn", "4a", 0, 0, 0], ["O", "8e", 0.25, 0.4616, 0.25], ["O", "8f", 0, 0.1674, 0.0916]], "relaxed_in": "r²SCAN", "starting_structure": "a guess, made by putting other elements into another crystal's structure, and relaxing or resizing it with learned potentials"}, "ground_state": {"method": "r²SCAN", "program": "dft", "energy_above_hull_meV_per_atom": 79, "magnetic_order": "none"}, "notes_on_the_results": {"notes": ["Every transition is moved up by 0.92 eV, which makes the least direct gap 4.78 eV, as in HSE06. That is also its band gap, to within 0.02 eV.", "The transition across r²SCAN's least direct gap, at Γ, is allowed: its Kane energy 2|p|²/m is 1.52 eV, as a mean over polarisations (4.6 along a, 0.00 along b and 0.00 along c).", "Some polarisation reaches 1 per μm at 4.79 eV, and at 5.31 eV all of them do, a spread of 0.52 eV. By axis, it is first reached at 4.79 eV along a, 5.31 eV along b and 5.16 eV along c.", "Up to 12 eV, the mean ε₂, smoothed, has peaks of 5.7 at 8.4 eV and 4.9 at 9.6 eV.", "The onsets share the error of HSE06's gap. In our tests on crystals other than halides to which it gave 4 to 6 eV, HSE06 missed 14 measured band gaps by 0.4 eV on average, nearly always too narrow, and 28 edges of absorption by as much, either way.", "The remaining notes are on the crystal's structure and ground state.", "The crystal lies 79 meV per atom above another structure of this formula, a measured one (COD 1529022) in space group Pbam."]}, "run_times": {"this_property": ["HSE06 single point with band energies (14 atoms, 36 k-points, bands at 4 k-points): 15 s on 16 vCPUs (AMD EPYC).", "r²SCAN single point with independent-particle optics, 2 runs (14 atoms, 96 k-points): 13 s (1 k-point for the optics, 45 empty bands) and 3.4 min (62 empty bands) on 4 vCPUs (AMD EPYC).", "Together these used 19 vCPU-minutes."]}}